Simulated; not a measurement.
{"formula": "Nb6Cr7", "space_group": "R-3m", "property": "magnetic ground state among collinear orders", "method": {"name": "r²SCAN", "program": "dft", "known_error": "On metals of V to Ni other than oxides and halides in our tests, it told rightly whether a magnet has a net moment or is an antiferromagnet in 82 of 96, made strong magnets' net moments 14% too large on average, and gave moments to 13 of 22 that have no magnetic order. Its competing phases and elements may have used any of our builds. Put on one zero, their energies agreed within 0.13 meV per atom in nine of ten, but about one magnetic run in fifty ended in another state."}, "notes": ["The moments are spins alone, and a site's is that within a sphere whose radius is about 0.4 of its atom's shortest bond.", "A label such as Nb1 counts that element's sites, in the structure's order.", "The polarisation is averaged over about 0.1 eV.", "Moments that are too large can reverse the polarisation's sign, as they do in iron.", "r²SCAN puts the magnetic metals Cr, Fe and Co too low in energy beside many of their compounds, so one that has been made can seem unstable, most of all where that element is among its competing phases.", "In our tests r²SCAN made most magnetic metals' net moments too large, a few by over half. A weak moment can be several times too large, and even a large one may not be real."], "caution": "Some of these results are doubtful; see the notes after them.", "values": {"magnetic_order": "ferrimagnetic", "kind_of_order_is_decided_in_this_method": false, "net_moment_μB_per_formula_unit": 0.27, "magnetisation_T": 0.016, "site_moments_μB": {"Nb1": 0.05, "Nb2": -0.04, "Cr1": 0.89, "Cr2": [1.23, -0.74, -0.8]}, "spin_polarisation_at_fermi_level_percent": 2, "list_of_orders": [{"order": "spins opposed in half of the Cr2–Cr2 pairs at 2.43 Å, none at 2.47 Å, all of the Cr1–Cr2 pairs at 2.47 Å and none of the Cr2–Cr2 pairs at 4.29 Å (0.2 to 0.8 μB on only 6/7 of the Cr)", "energy_meV_per_magnetic_atom": -0.8}, {"order": "the ground state's order (spins opposed in 2/3 of the Cr2–Cr2 pairs at 2.43 Å, 2/3 at 2.47 Å, 2/3 of the Cr1–Cr2 pairs at 2.47 Å and 1/3 of the Cr2–Cr2 pairs at 4.29 Å)", "energy_meV_per_magnetic_atom": -0.8}, {"order": "spins opposed in 2/3 of the Cr2–Cr2 pairs at 2.43 Å, 2/3 at 2.47 Å, half of the Cr1–Cr2 pairs at 2.47 Å and 1/3 of the Cr2–Cr2 pairs at 4.29 Å (0.4 to 0.8 μB on Cr)", "energy_meV_per_magnetic_atom": -0.7}, {"order": "parallel spins (0.6 μB on only 1/7 of the Cr)", "energy_meV_per_magnetic_atom": 0}]}, "structure": {"cell": {"a": 4.922, "c": 27.494}, "sites": [["Nb", "6c", 0, 0, 0.1675], ["Nb", "6c", 0, 0, 0.3507], ["Nb", "6c", 0, 0, 0.4528], ["Cr", "3a", 0, 0, 0], ["Cr", "18h", 0.1652, 0.8348, 0.7402]], "relaxed_in": "r²SCAN", "starting_structure": "a calculated one from the Materials Project"}, "ground_state": {"method": "r²SCAN", "program": "dft", "energy_above_hull_meV_per_atom": 160}, "notes_on_the_results": {"notes": ["By their coarse meshes of k-points, the list's energies can be several meV off.", "The magnetic order is undecided, since the lowest states are too close to rank with confidence. One of them has a net moment of 0.9 μB per formula unit, and the values are for another. Spins are opposed in 2/3 of the Cr2–Cr2 pairs at 2.44 Å and in 2/3 of the Cr1–Cr2 pairs at 2.48 Å.", "This is the lowest state found from 25 collinear starts. The list's distances and energies, per Cr, are from rougher runs with fewer k-points, on the structure relaxed from parallel spins. With the two compared states relaxed and with the full k-points, this state lies 2.6 meV per Cr below parallel spins. The list leaves out further states, from −0.7 up.", "In its magnetic order, a distortion strains the crystal by up to 0.5% and shifts atoms by up to 0.02 Å, which is averaged out in the structure that is given."]}}